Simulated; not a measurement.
{"formula": "Sr3Ga4Sn4", "space_group": "Immm", "property": "orbital make-up of the electronic states", "method": {"name": "r²SCAN, with Löwdin's projections of the states", "program": "our DFT code", "known_error": "In our tests on 61 crystals, our DFT code and VASP agreed within 0.05 eV on a centre and 1 point on a share nine times in ten, but another choice of orbitals often changes a share by 10 to 60% of itself, and typically moves a centre by 0.1 eV, or by 0.3 for an early metal's d and 0.7 for a metal's p."}, "notes": ["Our DFT code projects the states on free atoms' orbitals, made orthogonal by Löwdin's method, and our own script averages over energy, so counts and shares are approximate.", "A shell's centre is the mean energy of the middle 80% of its filled states, over all its element's atoms, and its marks are the means around their 10% and 90% points. Its count includes its share of the bonds, so a formally empty shell has one too.", "Energies are from the Fermi level, and states are counted down to −17 eV. A shell may have gaps between its marks, so its centre is a mean and needn't be a level. Weight in a distant band can pull a mark far out, and the centre too.", "Densities of states are of both spins, and are converged to about 5%, except beside narrow peaks and in dips. Those at the Fermi level are averaged over about 0.1 eV, so beside a steep edge they take in its tail.", "The rest of the states lies in shells that aren't named, such as most elements' outer s, or in no orbital, as between the atoms. Most metals' empty p shells aren't projected on, so their neighbours' counts and shares take in part of that weight.", "The empty d shell of Sr is projected on for the shares, and not for the counts.", "The d shell of Sr is wide enough to take in part of the neighbours' states, so its weight at the Fermi level can be too high.", "These states are calculated without spin–orbit coupling, which would split Sn 5p."], "structure": {"cell": {"a": 4.647, "b": 5.064, "c": 26.09}, "sites": [["Sr", "2a", 0, 0, 0], ["Sr", "4j", 0.5, 0, 0.1429], ["Ga", "4i", 0, 0, 0.454], ["Ga", "4j", 0.5, 0, 0.3026], ["Sn", "4i", 0, 0, 0.2474], ["Sn", "4j", 0.5, 0, 0.4039]], "relaxed_in": "r²SCAN", "starting_structure": "a calculated one from the Alexandria database"}, "values": {"filled_shells": {"Ga 4s": {"electrons_per_atom": 1.2, "centre_eV": -7.2, "lower_mark_eV": -10.0, "upper_mark_eV": -3.3}, "Ga 4p": {"electrons_per_atom": 2.5, "centre_eV": -3.45, "lower_mark_eV": -8.3, "upper_mark_eV": -0.9}, "Sn 5s": {"electrons_per_atom": 1.4, "centre_eV": -7.7, "lower_mark_eV": -10.3, "upper_mark_eV": -2.8}, "Sn 5p": {"electrons_per_atom": 3.0, "centre_eV": -3.1, "lower_mark_eV": -7.4, "upper_mark_eV": -1.0}}, "states_at_the_fermi_level_per_eV_per_atom": 0.32, "mean_states_per_eV_per_atom_in_ranges_from_the_fermi_level": {"−1.5 to 0 eV": 0.3, "−0.3 to 0 eV": 0.3, "0 to 0.3 eV": 0.39, "0 to 1.5 eV": 0.47}, "shares_at_the_fermi_level_percent": {"Sr 4d": 29, "Ga 4p": 27, "Sn 5p": 25, "Ga 4s": 7, "Sn 5s": 6, "the rest": 5}, "states_at_the_fermi_level_per_eV_per_atom_of_its_element": {"Sr 4d": 0.34, "Ga 4s": 0.065, "Ga 4p": 0.23, "Sn 5s": 0.057, "Sn 5p": 0.22}}, "ground_state": {"method": "r²SCAN", "program": "our DFT code", "energy_above_hull_meV_per_atom": 87, "magnetic_order": "none"}, "notes_on_the_results": {"notes": ["Within 1.5 eV of the Fermi level the density of states, per eV and atom and averaged over about 0.1 eV, is highest (0.57) at the upper end of that range. Within 1.5 eV of the Fermi level it is lowest (0.22) at −0.50 eV."]}, "run_times": {"this_property": ["Our DFT code, r²SCAN single point with density of states, 2 runs (11 atoms, 8×8×8 k-mesh, 14×14×14 k-mesh for the density of states): 87 to 95 s each on 16 vCPUs (Intel Xeon).", "Of these, the runs added for the analysis of the shells (methods run: r²SCAN) used 25 vCPU-minutes.", "Of these, the runs added for the analysis of the Fermi level (methods run: r²SCAN) used 23 vCPU-minutes.", "A calculation may also rest on runs that weren't added for it."]}}